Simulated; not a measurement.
{"formula": "Mg3Pd3Ga8", "space_group": "Immm", "property": "orbital make-up of the electronic states", "method": {"name": "r²SCAN, with Löwdin's projections of the states", "program": "our DFT code", "known_error": "In our tests on 61 crystals, our DFT code and VASP agreed within 0.05 eV on a centre and 1 point on a share nine times in ten, but another choice of orbitals often changes a share by 10 to 60% of itself, and typically moves a centre by 0.1 eV, or by 0.3 for an early metal's d and 0.7 for a metal's p."}, "notes": ["Our DFT code projects the states on free atoms' orbitals, made orthogonal by Löwdin's method, and our own script averages over energy, so counts and shares are approximate.", "A shell's centre is the mean energy of the middle 80% of its filled states, over all its element's atoms, and its marks are the means around their 10% and 90% points. Its count includes its share of the bonds, so a formally empty shell has one too.", "Energies are from the Fermi level, and states are counted down to −12 eV, or −17 for Ga 4s and Ga 4p. A shell may have gaps between its marks, so its centre is a mean and needn't be a level. Weight in a distant band can pull a mark far out, and the centre too.", "Densities of states are of both spins, and are converged to about 5%, except beside narrow peaks and in dips. Those at the Fermi level are averaged over about 0.1 eV, so beside a steep edge they take in its tail.", "The rest of the states lies in shells that aren't named, such as most elements' outer s, or in no orbital, as between the atoms. Most metals' empty p shells aren't projected on, so their neighbours' counts and shares take in part of that weight."], "values": {"filled_shells": {"Pd 4d": {"electrons_per_atom": 9.4, "centre_eV": -3.71, "lower_mark_eV": -5.3, "upper_mark_eV": -2.2}, "Ga 4s": {"electrons_per_atom": 1.1, "centre_eV": -6.76, "lower_mark_eV": -10.0, "upper_mark_eV": -1.8}, "Ga 4p": {"electrons_per_atom": 2.4, "centre_eV": -3.65, "lower_mark_eV": -8.2, "upper_mark_eV": -0.7}}, "states_at_the_fermi_level_per_eV_per_atom": 0.29, "mean_states_per_eV_per_atom_in_ranges_from_the_fermi_level": {"−1.5 to 0 eV": 0.35, "−0.3 to 0 eV": 0.3, "0 to 0.3 eV": 0.28, "0 to 1.5 eV": 0.28}, "shares_at_the_fermi_level_percent": {"Ga 4p": 64, "Pd 4d": 12, "Ga 4s": 10, "the rest": 14}, "states_at_the_fermi_level_per_eV_per_atom_of_its_element": {"Pd 4d": 0.16, "Ga 4s": 0.052, "Ga 4p": 0.33}}, "structure": {"cell": {"a": 4.116, "b": 9.439, "c": 12.616}, "sites": [["Mg", "2a", 0, 0, 0], ["Mg", "4i", 0, 0, 0.354], ["Pd", "2d", 0.5, 0, 0.5], ["Pd", "4h", 0, 0.2523, 0.5], ["Ga", "8l", 0, 0.2817, 0.1206], ["Ga", "8l", 0, 0.368, 0.3151]], "relaxed_in": "r²SCAN", "starting_structure": "a calculated one from the Alexandria database"}, "ground_state": {"method": "r²SCAN", "program": "our DFT code", "energy_above_hull_meV_per_atom": 60, "magnetic_order": "none"}, "notes_on_the_results": {"notes": ["Within 1.5 eV of the Fermi level the density of states, per eV and atom and averaged over about 0.1 eV, is highest (0.49) at −1.40 eV. Within 1.5 eV of the Fermi level it is lowest (0.25) at +0.70 eV."]}, "run_times": {"this_property": ["Our DFT code, r²SCAN single point with density of states (14 atoms, 10×10×10 k-mesh, 17×17×17 k-mesh for the density of states): 76 s on 16 vCPUs (AMD EPYC)."]}}